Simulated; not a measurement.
{"formula": "Bi4In2S9", "space_group": "P-3c1", "property": "orbital make-up of the electronic states", "method": {"name": "r²SCAN+rVV10, with Löwdin's projections of the states", "program": "our DFT code", "known_error": "In our tests on 61 crystals, our DFT code and VASP agreed within 0.05 eV on a centre and 1 point on a share nine times in ten, but another choice of orbitals often changes a share by 10 to 60% of itself, and typically moves a centre by 0.1 eV, or by 0.3 for an early metal's d and 0.7 for a metal's p."}, "notes": ["Our DFT code projects the states on free atoms' orbitals, made orthogonal by Löwdin's method, and our own script averages over energy, so counts and shares are approximate.", "A shell's centre is the mean energy of the middle 80% of its filled states, over all its element's atoms, and its marks are the means around their 10% and 90% points. Its count includes its share of the bonds, so a formally empty shell has one too.", "Energies are from the valence-band top, and states are counted down to −17 eV. A shell may have gaps between its marks, so its centre is a mean and needn't be a level. Weight in a distant band can pull a mark far out, and the centre too.", "The shares of the highest filled and the lowest empty state are means over any states that are degenerate with them. Those within 0.3 eV can differ, since a flatter band nearby can outweigh that state.", "The rest of the states lies in shells that aren't named, such as most elements' outer s, or in no orbital, as between the atoms.", "These states are calculated without spin–orbit coupling, which would split Bi 6p and In 5p, and could mix or swap the make-up of the band edges.", "The remaining notes are on the crystal's structure and ground state.", "The ground state's band edges weren't searched for again with spin–orbit coupling, so its gap with that may be too wide. The ground state's two gaps alone don't show whether spin–orbit coupling has inverted the bands.", "Without spin–orbit coupling, the gap in r²SCAN+rVV10 of a compound of Pb, Bi or Po can be far wider than the real one, as it is in PbTe and Bi₂Te₃.", "With spin–orbit coupling a gap in r²SCAN+rVV10 is usually too narrow, unless the bands are inverted, so it needn't be nearer the real one than the gap without."], "structure": {"cell": {"a": 6.896, "c": 18.559}, "sites": [["Bi", "4d", "1/3", "2/3", 0.02], ["Bi", "4d", "1/3", "2/3", 0.3137], ["In", "4c", 0, 0, 0.1509], ["S", "6f", 0.2833, 0, 0.25], ["S", "12g", 0.0316, 0.348, 0.9142]], "relaxed_in": "r²SCAN+rVV10", "starting_structure": "a calculated one from the Alexandria database"}, "values": {"filled_shells": {"Bi 6s": {"electrons_per_atom": 2.0, "centre_eV": -10.22, "lower_mark_eV": -13.8, "upper_mark_eV": -2.8}, "Bi 6p": {"electrons_per_atom": 2.1, "centre_eV": null, "lower_mark_eV": null, "upper_mark_eV": -2.3}, "In 5s": {"electrons_per_atom": 0.9, "centre_eV": -6.69, "lower_mark_eV": -13.3, "upper_mark_eV": -3.8}, "In 5p": {"electrons_per_atom": 1.6, "centre_eV": null, "lower_mark_eV": null, "upper_mark_eV": -2.2}, "S 3p": {"electrons_per_atom": 4.7, "centre_eV": -2.58, "lower_mark_eV": -5.4, "upper_mark_eV": -0.9}}, "shares_within_0.3_eV_of_the_valence_band_top_percent": {"S 3p": 82, "Bi 6s": 13, "Bi 6p": 1, "In 5p": 1, "the rest": 2}, "shares_within_0.3_eV_of_the_conduction_band_bottom_percent": {"Bi 6p": 33, "In 5s": 25, "S 3p": 25, "In 5p": 2, "the rest": 15}, "shares_of_the_highest_filled_state_percent": {"S 3p": 82, "Bi 6s": 14, "In 5p": 2, "Bi 6p": 1, "the rest": 1}, "shares_of_the_lowest_empty_state_percent": {"Bi 6p": 53, "In 5s": 17, "S 3p": 5, "In 5p": 4, "Bi 6s": 1, "the rest": 20}}, "ground_state": {"method": "r²SCAN+rVV10", "program": "our DFT code", "energy_above_hull_meV_per_atom": 69, "magnetic_order": "none"}, "notes_on_the_results": {"notes": ["Part of Bi 6p lies far down, among the s bands, which pull its lower mark down to −12.3 eV, and can pull its centre too, which comes out at −4.63 eV, so neither is given as a value.", "Part of In 5p lies far down, among the s bands, which pull its lower mark down to −13.6 eV, and can pull its centre too, which comes out at −6.84 eV, so neither is given as a value."]}, "run_times": {"this_property": ["Our DFT code, r²SCAN+rVV10 single point with density of states (30 atoms, 75 k-points, 300-point k-mesh for the density of states): 48 s on 16 vCPUs (AMD EPYC)."]}}